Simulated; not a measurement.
{"formula": "La8RuAu2C", "space_group": "P-1", "property": "Mössbauer parameters", "of": {"nucleus": "99Ru"}, "method": {"name": "r²SCAN", "program": "dft", "known_error": "In our tests its isomer shifts missed 11 measured ones by 0.06 mm/s on average, of a range of 1.9."}, "notes": ["The parameters are for atoms at rest. Velocities are for the γ ray of 89.4 keV. The coupling is eQVzz, for the excited level's tabulated quadrupole moment Q of +231 mb (Stone, IAEA, INDC(NDS)-0833, 2021).", "The hyperfine field rests on the calculated magnetic order, leaves out its orbital and dipolar parts, which can be as large, and isn't given as a value. In our tests on two oxides, with parallel spins, it was 0.9 and 2.9 times the measured one.", "The isomer shift is against Ru metal, from the density at the nucleus by a straight line that is fitted to the measured shifts of 11 sites. Four of those are complex ions, which we calculated in salts of our own choice. We haven't compared this nucleus's calculated couplings with measured ones.", "Spin–orbit coupling is left out, which can move the gradients at and beside Au. In our tests it moved some heavy elements' by next to nothing, and Bi's in Bi₂Se₃ by over half.", "The gradients are those of the magnetic state, whose order, uneven filling of the orbitals or slight distortion can give a site a gradient or an asymmetry that the structure's symmetry forbids."], "caution": "The crystal's structure or ground state is in some doubt; see the notes after the results.", "structure": {"cell": {"a": 6.886, "b": 7.378, "c": 7.792, "alpha": 105.04, "beta": 106.42, "gamma": 92.48}, "sites": [["La", "2i", 0.1844, 0.6924, 0.4685], ["La", "2i", 0.193, 0.6616, 0.9625], ["La", "2i", 0.2511, 0.1601, 0.3605], ["La", "2i", 0.2529, 0.1521, 0.8382], ["Ru", "1a", 0, 0, 0], ["Au", "2i", 0.4958, 0.4993, 0.7403], ["C", "1b", 0, 0, 0.5]], "relaxed_in": "r²SCAN", "starting_structure": "a calculated one from the Alexandria database"}, "values": {"sites": {"Ru": {"isomer_shift_mm_per_s": 0.47, "quadrupole_coupling_mm_per_s": -0.4, "Vzz_1e21_V_per_m2": -5.11, "asymmetry": 0.23, "Vzz_axis": "towards a neighbouring La", "contact_hyperfine_field_T": null}}}, "ground_state": {"method": "r²SCAN", "program": "dft", "energy_above_hull_meV_per_atom": 73, "magnetic_order": "ferromagnetic"}, "notes_on_the_results": {"notes": ["At Ru the calculation gives a contact hyperfine field of −4.5 T, counted as positive along the crystal's net spin moment.", "By Löwdin's projections, Ru's d orbitals hold 7.54 electrons, and dxy + dx²−y² − (dxz + dyz)/2 − dz² is 0.00, with z along the axis of Vzz. These counts move charge from anions to cations, so they compare only between sites with like neighbours, and to about 0.03 electron. A positive imbalance makes Vzz more positive, but uneven p orbitals, which aren't counted, often outweigh it.", "The remaining notes are on the crystal's structure and ground state.", "DFT often gives a metal weak moments that the real one lacks, so this one's may not be real."]}, "run_times": {"this_property": ["r²SCAN single point with electric field gradients, 2 runs (12 atoms, spin-polarised): 2.0 min (245 k-points) and 4.3 min (560 k-points) on 16 vCPUs (AMD EPYC).", "r²SCAN single point (12 atoms, 245 k-points, spin-polarised): 3.3 min on 16 vCPUs (Intel Xeon).", "Together these used 2.6 vCPU-hours."]}}